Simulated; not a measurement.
{"formula": "Tl2SnS3", "space_group": "Cmcm", "property": "relaxed structure and ground state", "method": {"name": "PBE", "program": "dft", "in_general": "The crystal is relaxed with density functional theory in a plane-wave PAW code, using PBE, a GGA functional, with spin. DFT starts from a learned potential's guess (PET-MAD or PET-OMat) where that lies near the starting structure, and from the starting structure too where the guess goes far. A few collinear magnetic orders are tried wherever a moment survives, and the relaxation keeps the starting symmetry unless such an order lowers it. All this is at 0 K, for perfectly ordered crystals, without zero-point energy, spin–orbit coupling, a Hubbard U or long-range dispersion forces.", "caveats": ["Spin–orbit coupling, which is left out, may narrow or close this gap. In our tests on 202 insulators with thallium, pooled over methods from PBE and r²SCAN to hybrids and G₀W₀, it took 0.15 eV off the gap in the median, and up to 1.0."]}, "values": {"volume_Å3_per_atom": 29.63, "density_g_per_cm3": 5.83, "formation_energy_eV_per_atom": -0.4, "band_gap_eV": 0.91, "least_direct_gap_eV": 0.91, "magnetic_order": "none"}, "structure": {"cell": {"a": 3.911, "b": 24.041, "c": 7.563}, "sites": [["Tl", "4c", 0, 0.0138, 0.25], ["Tl", "4c", 0, 0.8434, 0.25], ["Sn", "4c", 0, 0.6494, 0.25], ["S", "4c", 0, 0.2135, 0.25], ["S", "8f", 0, 0.4115, 0.0009]], "relaxed_in": "PBE", "starting_structure": "a measured one from the Crystallography Open Database", "before_relaxation": {"space_group": "C2/m", "cell": {"a": 23.052, "b": 3.837, "c": 7.386, "beta": 94.04}, "sites": [["Tl", "4i", 0.0059, 0, 0.2525], ["Tl", "4i", 0.1636, 0, 0.7875], ["Sn", "4i", 0.3509, 0, 0.7188], ["S", "4i", 0.2141, 0, 0.288], ["S", "4i", 0.4106, 0, 0.472], ["S", "4i", 0.413, 0, 0.9884]]}}, "measured": ["The calculation began from the structure of COD 1540278 (Monatshefte für Chemie 115, 1133, 1984)."], "notes_on_the_results": {"notes": ["Relaxed Tl₂SnS₃: space group Cmcm, 12 atoms in the primitive cell, 29.63 Å³ per atom, 5.83 g/cm³", "The crystal began in space group C2/m with 12 atoms in the primitive cell, and ended within 0.03 Å of this higher symmetry.", "Neighbours: Tl1 has 8 S (4 at 3.26 and 4 at 3.66 Å). Tl2 has 6 S (4 at 3.17 and 2 at 3.69 Å) [2 more S at 4.02 Å]. Sn has 4 S (2 at 2.40 and 2 at 2.49 Å) [SnS₄ tetrahedron, angles 103 to 112°]. S1 has 2 Sn at 2.49 Å (103° apart) and 2 Tl at 3.69 Å. S2 has 1 Sn at 2.40 Å and 6 Tl (2 at 3.17, 2 at 3.26 and 2 at 3.66 Å). The shortest Tl–Sn distance is 3.80 Å, Tl–Tl 3.84 Å and Sn–Sn 3.91 Å.", "The strongest bonds, judged by their lengths, form layers, and the shortest contact between those is Tl–S at 3.69 Å.", "Formation energy: −0.400 eV per atom, from hcp Tl (space group P6_3/mmc), grey Sn (space group Fd-3m) and orthorhombic S₈ (space group Fddd).", "Magnetism: no moments survive from a start with parallel spins.", "Band gap (PBE): 0.91 eV, direct, at Γ. Spin–orbit coupling, which is left out, may narrow or close this gap. In our tests on 202 insulators with thallium, pooled over methods from PBE and r²SCAN to hybrids and G₀W₀, it took 0.15 eV off the gap in the median, and up to 1.0."]}, "run_times": {"this_calculation": ["PBE single point (12 atoms, 36 k-points, spin-polarised): 9 s on 4 vCPUs (AMD EPYC).", "PBE relaxation, 3 runs (12 atoms): from 4 s (60 k-points, 2 steps) to 8 s (60 k-points, 11 steps) on 16 vCPUs (AMD EPYC), summing to 17 s.", "PBE single point with band energies (12 atoms, 80 k-points, bands at 132 k-points): 22 s on 16 vCPUs (AMD EPYC).", "PBE single point with band energies (12 atoms, 80 k-points, bands at 5 k-points): 6 s on 4 vCPUs (AMD EPYC).", "Together these used 11 vCPU-minutes."]}}